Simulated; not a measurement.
{"formula": "ScPtBi", "space_group": "F-43m", "property": "surface energy and work function", "of": {"face": "(1 1 1)", "terminations": ["Bi, with Pt at 0.94 Å beneath it as cut", "Sc, with Pt at 0.94 Å beneath it as cut"]}, "method": {"name": "r²SCAN on a slab", "program": "dft", "known_error": "In our r²SCAN tests, work functions were 0.2 eV too low on average and up to 0.7 (37 faces of 16 crystals), and five elements' mean surface energies within 21% of measurement; compounds' are untested."}, "notes": ["The surface stress is rough: in our test on one face of a metal, it went from 0.8 to 1.9 N/m with the mesh and the thickness.", "The cut breaks 16.5 Sc–Bi (3.24 Å), 5.5 Pt–Bi (2.81 Å) and 5.5 Sc–Pt (2.81 Å) bonds per nm², for the two new faces together.", "The slab's two sides differ, so its energy and stress are their means, and any pair of numbers is in the order of the terminations.", "The slab is bare and stoichiometric. A learned potential (PET-OMat) chose its cut and starting positions, from which r²SCAN relaxed it, with its middle held. A reconstruction may have been missed, and no other thickness was tried.", "The values leave out spin–orbit coupling."], "caution": "The crystal's structure or ground state is in some doubt; see the notes after the results.", "values": {"mean_surface_energy_J_per_m2": 1.32, "work_function_eV": [4.66, 3.43], "mean_tensile_surface_stress_averaged_over_directions_N_per_m": 1.1, "outer_atoms_move_out_from_slab_middle_A": [{"Bi": -0.01}, {"Sc": -0.16}]}, "structure": {"cell": {"a": 6.487}, "sites": [["Sc", "4a", 0, 0, 0], ["Pt", "4c", 0.25, 0.25, 0.25], ["Bi", "4b", 0.5, 0.5, 0.5]], "relaxed_in": "r²SCAN", "starting_structure": "a calculated one, made by putting other elements into a structure from the Materials Project or the Crystallography Open Database and relaxing it with the learned potential PET-OMat", "slab": {"atoms": 12, "thickness_A": 15.0, "surface_cell": {"a": 4.59, "b": 4.59, "gamma": 120.0}}}, "ground_state": {"method": "r²SCAN", "program": "dft", "energy_above_hull_meV_per_atom": 0, "magnetic_order": "none"}, "notes_on_the_results": {"notes": ["The remaining notes are on the crystal's structure and ground state.", "The ground state's bands, in r²SCAN, touch or overlap only slightly, and that functional can close a real gap."]}, "run_times": {"this_property": ["The learned potential PET-OMat, first guess at the structure, which DFT may not use (3 atoms): 9 s on 4 vCPUs (AMD EPYC).", "The learned potential PET-OMat, screening and relaxations of candidate slabs, 3 runs (at most 112 atoms): from 25 s (1 face) to 1.9 min (8 faces) on 16 vCPUs (AMD EPYC), summing to 2.8 min.", "r²SCAN relaxation in a fixed cell, 3 runs (cell with vacuum): from 14 s (12 atoms, 64 k-points, 4 steps) to 54 s (30 atoms, 36 k-points, 5 steps) on 16 vCPUs (AMD EPYC), summing to 99 s.", "r²SCAN single point, 2 runs (cell with vacuum): 38 s (21 atoms, 108 k-points) and 44 s (30 atoms, 81 k-points) on 16 vCPUs (AMD EPYC).", "r²SCAN single point, 4 runs: from 68 s (12 atoms, 144 k-points, cell with vacuum) to 3.3 min (3 atoms, 3,132 k-points) on 4 vCPUs (Intel Xeon), summing to 8.4 min.", "Together these used 2.1 vCPU-hours.", "These runs were for 3 cuts of its faces together."]}}